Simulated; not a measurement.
{"formula": "(NH4)3Fe(PO3F)2F2", "space_group": "P2_1/m", "property": "Bader charges", "method": {"name": "r²SCAN+U+rVV10 (U = 2.5 eV on Fe), with Bader's analysis of the density", "program": "our DFT code", "known_error": "In our tests on over 100 crystals, our DFT code's and VASP's mean charges of an element differed by 0.01 e in the median, and by about 0.3 e at most, in perchlorates, where our DFT code's match a calculation with all the electrons."}, "notes": ["Sites are numbered by element in the order of the structure's list, and are given only where an element's atoms differ by 0.05 e or more.", "A Bader charge is not an oxidation state: in a salt it's usually smaller, and in an alloy it also counts how the atoms share the space.", "Our own script averages the atoms' charges, and gives any maximum of the density on a bond between two like atoms of a non-metal or metalloid to those atoms.", "The remaining notes are on the crystal's structure and ground state.", "In our tests on oxides, the gap in r²SCAN with a U missed measured ones by 0.5 eV on average, and was about as often too wide as too narrow.", "r²SCAN+U+rVV10 can choose the wrong magnetic order, or give one to a crystal that really has none."], "caution": "The crystal's structure or ground state is in some doubt; see the notes after the results.", "structure": {"cell": {"a": 7.945, "b": 5.239, "c": 12.054, "beta": 104.55}, "sites": [["N", "2e", 0.1409, 0.25, 0.4289], ["N", "2e", 0.3746, 0.25, 0.0767], ["N", "2e", 0.7685, 0.25, 0.7568], ["H", "2e", 0.2307, 0.25, 0.3788], ["H", "2e", 0.2656, 0.25, 0.1093], ["H", "2e", 0.3358, 0.25, 0.9889], ["H", "2e", 0.6542, 0.25, 0.7832], ["H", "2e", 0.7402, 0.25, 0.6699], ["H", "2e", 1.0169, 0.25, 0.3791], ["H", "4f", 0.1619, 0.0947, 0.4823], ["H", "4f", 0.1612, 0.5876, 0.214], ["H", "4f", 0.446, 0.0887, 0.1058], ["Fe", "2e", 0.2452, 0.25, 0.7399], ["P", "2e", 0.5968, 0.25, 0.3773], ["P", "2e", 0.8835, 0.25, 0.1232], ["O", "2e", 0.0775, 0.25, 0.1693], ["O", "2e", 0.4092, 0.25, 0.3165], ["O", "4f", 0.2069, 0.5095, 0.8532], ["O", "4f", 0.2996, 0.5123, 0.6342], ["F", "2e", 0.0144, 0.25, 0.6458], ["F", "2e", 0.4864, 0.25, 0.8395], ["F", "2e", 0.6051, 0.25, 0.5114], ["F", "2e", 0.8491, 0.25, -0.0122]], "relaxed_in": "r²SCAN+U+rVV10 (U = 2.5 eV on Fe)", "starting_structure": "a calculated one from the Materials Cloud three-dimensional crystals database, as copied in the data set Massive Atomic Diversity"}, "values": {"mean_charges_e": {"N": -1.16, "H": 0.51, "Fe": 2.11, "P": 3.89, "O": -1.53, "F": -0.82}, "charges_of_unlike_sites_e": {"H1": 0.54, "H2": 0.53, "H3": 0.5, "H4": 0.53, "H5": 0.48, "H6": 0.47, "H7": 0.5, "H8": 0.5, "H9": 0.5, "F1": -0.77, "F2": -0.79, "F3": -0.85, "F4": -0.85}, "mean_basin_volumes_Å3": {"N": 14.4, "H": 2.5, "Fe": 7.3, "P": 2.9, "O": 16.0, "F": 15.1}}, "ground_state": {"method": "r²SCAN+U+rVV10", "program": "our DFT code", "energy_above_hull_meV_per_atom": 0, "magnetic_order": "antiferromagnetic"}, "notes_on_the_results": {"notes": ["The remaining notes are on the crystal's structure and ground state.", "The crystal's relaxation moved far from the starting structure."]}, "run_times": {"this_property": ["Our DFT code, r²SCAN+U+rVV10 single point with Bader charges (112 atoms, 48 k-points, spin-polarised): 3.9 min on 16 vCPUs (AMD EPYC)."]}}